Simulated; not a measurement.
{"formula": "Sc3Co2Ge4", "space_group": "C2/m", "property": "plasma frequency and Fermi velocity", "method": {"name": "r²SCAN", "program": "The DFT code and BoltzTraP2 26.3.1", "known_error": "In our tests on 28 metals, its plasma frequencies missed the measured ones by 13% in the median and were mostly too high, most of all in the magnets Fe and FeSn, at 1.7 and 2.6 times the measured."}, "notes": ["BoltzTraP2 interpolated the bands from 2802 irreducible k-points. The sums over the Fermi surface are at 300 K, without spin–orbit coupling, averaged over magnetic domains. The plasma frequency is Drude's, unscreened. All electrons are taken to have one mean free path λ, which isn't calculated. Correlations that make electrons heavier are left out.", "These are the figures of the magnetic order that is given, and can change much with that order.", "The remaining notes are on the crystal's structure and ground state.", "r²SCAN can give a metal moments that are too large, or that the real one lacks, and can choose the wrong order."], "structure": {"cell": {"a": 10.139, "b": 4.021, "c": 7.69, "beta": 109.04}, "sites": [["Sc", "2a", 0, 0, 0], ["Sc", "4i", 0.3704, 0, 0.3108], ["Co", "4i", 0.3122, 0, 0.6312], ["Ge", "4i", 0.0863, 0, 0.3975], ["Ge", "4i", 0.2937, 0, 0.9248]], "relaxed_in": "r²SCAN", "starting_structure": "a calculated one from the Alexandria database"}, "values": {"plasma_frequency_eV": 2.2, "rms_fermi_velocity_1e5_m_per_s": 2.42, "resistivity_times_mean_free_path_1e-16_ohm_m2": 27.5, "lowest_plasma_frequency_eV": 1.77, "highest_plasma_frequency_eV": 2.43, "resistivity_times_mean_free_path_along_best_axis_1e-16_ohm_m2": 22.6, "resistivity_times_mean_free_path_along_worst_axis_1e-16_ohm_m2": 39.8}, "ground_state": {"method": "r²SCAN", "program": "dft", "energy_above_hull_meV_per_atom": 0, "magnetic_order": "antiferromagnetic"}, "notes_on_the_results": {"notes": ["The plasma frequency is 2.43 eV at 9° from [10−1], 2.33 along b and 1.77 at 20° from the normal to the ab plane, with a root mean square of 2.20. On their own k-mesh, these sums have 0.52 states per eV and atom at the Fermi level.", "The resistivity times λ is 22.6 × 10⁻¹⁶ Ω m² at 15° from a, 25.2 along b and 39.8 at 15° from the normal to the ab plane, with a harmonic mean of 27.5."]}, "run_times": {"this_property": ["r²SCAN single point with band energies, 13 runs (18 atoms, 288 k-points, spin-polarised): from 83 s (bands at 136 k-points) to 3.1 min (bands at 320 k-points) on 16 vCPUs (AMD EPYC), summing to 32 min.", "BoltzTraP2, band interpolation and Boltzmann transport, 4 runs (18 atoms, 16 bands): from 6 s (136 irreducible k-points) to 65 s (2,802 irreducible k-points) on 4 vCPUs (AMD EPYC), summing to 88 s.", "Together these used 8.5 vCPU-hours."]}}